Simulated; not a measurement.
{"material": "Pm-3m SrTiO₃(110), distorted by relaxation, on Pm-3m FeCo(110)", "what": "A dielectric film's permittivity, and the inverse capacitance of its ideal interface, calculated in r²SCAN+rVV10", "check_against_measurements": "The interface capacitance from this method failed its check against measurements, so it is only an ideal, abrupt interface's and shouldn't be taken for a real device's. On six measured capacitors it did worse than guessing, being about 60 m²/F too low for two of amorphous Al₂O₃, for which sapphire stood in, and from 7 too low to 9 too high for the others. The permittivities were far better than guessing, but also missed the bars that were set beforehand: the static one through a few crystals with soft modes, and the electronic one narrowly.", "cell": {"method": "Both lattices are from r²SCAN+rVV10 in VASP, and the electrode is strained to fit the film. This is the pair's smallest fit, whose faces needn't be those that would grow. The learned potential PET-MAD, with D3's dispersion, relaxed 32 placings and chose the endings and how the two lie. The potential has no spin, so it held the electrode rigid, with stand-ins for any Fe or Co. r²SCAN+rVV10 in our DFT code then relaxed the stack to 0.01 eV/Å, within any symmetry that it nearly had, and with the electrode's last 3 Å held where that potential left it. In DFT the electrode started as a ferromagnet. It wasn't searched for unstable modes, and nothing tests whether the two would react.", "film": {"bulk_lattice_lengths_A": [3.902, 3.902, 3.902], "atoms": 40, "thickness_between_outer_atoms_A": 21.7, "plane_at_the_interface_before_relaxing": "1 O"}, "electrode": {"bulk_lattice_lengths_A": [2.828, 2.828, 2.828], "atoms": 20, "thickness_between_outer_atoms_A": 8.2, "plane_at_the_interface_before_relaxing": "2 Fe and 2 Co", "strain_in_the_plane": "−2.4% and −2.4%"}, "shortest_distance_across": "2.07 Å, from the electrode's Co to the film's O"}, "warnings": ["Some of these results are doubtful; see the notes after them."], "with_frozen_ions": {"method": "r²SCAN+rVV10, with electrons and then holes drawn in by a charged sheet over the film. The ions are frozen.", "program": "our DFT code", "no_value": "The gate changed the filling of the film's own levels by more than our limit, which is 2% of the added carriers, with both electrons and holes. That says nothing of a real stack's leakage, since this functional's gaps are too narrow and the levels may belong to the film's cut faces."}, "bulk_crystal": {"method": "The dielectric response of the film's bulk crystal in r²SCAN+rVV10, along the film's normal, at 0 K and in a fixed cell", "program": "our DFT code", "known_error": "Against measurements, the electronic value was 5% too high on average (41 crystals). The static one was a median of 5% off (43), but up to 60% too high where a mode is soft, and over three times too high in rutile.", "why_null": "The crystal has an unstable mode at 0 K, and so no static permittivity.", "pressure_at_this_lattice_GPa": -0.8, "static_permittivity": null, "electronic_permittivity": 5.65}, "structure": {"about": "As relaxed above. The first 40 atoms are the film's.", "cell_in_the_plane_A": [[3.902, 0.0], [0.0, 5.518]], "symbols": "O Sr Ti O O O Sr Ti O O O Sr Ti O O O Sr Ti O O O Sr Ti O O O Sr Ti O O O Sr Ti O O O Sr Ti O O Fe Co Fe Co Fe Co Fe Co Fe Co Fe Co Fe Co Fe Co Fe Co Fe Co", "positions_A": "1.83 1.86 37.25; -0.12 3.03 36.23; 1.83 0.47 36.21; -0.12 5.58 36.32; 1.83 4.15 35.02; 1.83 1.39 34.65; -0.12 0.26 33.43; 1.83 3.08 33.50; 3.78 2.95 33.48; 1.83 1.69 31.97; 1.83 4.45 32.21; -0.12 3.02 30.73; 1.83 0.29 30.71; -0.12 0.21 30.71; 1.83 4.28 29.41; 1.83 1.51 29.24; -0.12 0.24 27.97; 1.83 3.01 27.98; -0.12 2.98 27.94; 1.83 1.68 26.48; 1.83 4.43 26.63; -0.12 3.00 25.24; 1.83 0.24 25.23; -0.12 0.23 25.18; 1.83 4.29 23.87; 1.83 1.52 23.71; -0.12 0.22 22.49; 1.83 2.99 22.49; -0.12 2.98 22.42; 1.83 1.70 20.92; 1.83 4.45 21.11; 3.77 3.00 19.76; 1.83 5.76 19.74; -0.12 0.22 19.66; 1.83 4.21 18.38; 1.84 1.38 18.07; -0.10 5.65 17.04; 1.76 2.97 17.02; -0.12 2.89 16.99; 1.88 4.37 15.60; 2.48 0.20 6.00; 0.53 1.58 6.00; 0.53 0.20 8.05; 2.48 1.58 8.05; 2.48 0.20 10.09; 0.53 1.58 10.08; 0.53 0.20 12.11; 2.48 1.58 12.11; 2.47 0.23 14.18; 0.52 1.59 14.03; 2.48 2.96 6.00; 0.53 4.34 6.00; 0.53 2.96 8.05; 2.48 4.34 8.05; 2.48 2.96 10.08; 0.53 4.34 10.08; 0.53 2.97 12.11; 2.48 4.34 12.11; 2.49 2.93 14.22; 0.54 4.34 14.02"}, "notes_on_the_results": {"warnings": ["In the film's middle, bonds have changed by 0.06 Å rms and the spacing by −0.1%. So it is no longer quite the named crystal."]}, "run_times": ["structure search with the learned potential PET-MAD and D3 (60 atoms): 142 s on 16 vCPUs (AMD EPYC).", "r²SCAN+rVV10 relaxation of the stack in our DFT code (60 atoms): 1,140 s on 16 vCPUs (AMD EPYC).", "r²SCAN+rVV10 gating of the stack with frozen ions in our DFT code, 2 runs (60 atoms): 800 to 900 s each on 16 vCPUs (AMD EPYC).", "r²SCAN+rVV10 dielectric response of the bulk crystal in our DFT code (5 atoms): 20 s on 16 vCPUs (AMD EPYC)."]}